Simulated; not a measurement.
{"fragment": "Mo(CO)", "formula": "MoCO", "face": "hexagonal MoSi₂(10-11)", "about": "Part of a network of reactions for the thermal atomic layer deposition of MoSi2 on itself. The slab was cut from the crystal at rev-vdW-DF2's lattice (a = 4.612, c = 6.600 Å), and is 6.8 Å thick, with its lowest 45% of atoms held and Si outermost. In rev-vdW-DF2 it had the lowest surface energy, by only 0.7%, of 24 endings of 6 low-index faces that aren't polar, each in its smallest cell, at chemical potentials midway between those of the film's equilibria with its two neighbouring solids. In rev-vdW-DF2's tests of this slab with Cl, CO and an adatom, a finer k-mesh than the energies' moved an energy of adsorption by up to 0.02 eV (1.5%), a wider cell (where the site was the same) by 0.02 eV (1.3%), and more held layers by 0.03 eV (2.0%), where the percentages are of those energies' mean size. The solid MoSi2 of a cycle's reactions is the usual form, against which this one's static energy is +0.028 eV an atom in rev-vdW-DF2. The film is taken to be this form of the crystal, though it may grow in another, or be amorphous.", "method": "Plane-wave PAW DFT. rev-vdW-DF2 made the structures and vibrations, from starts that learned potentials proposed, and r²SCAN+rVV10, optB88-vdW and RPBE are single points on those structures. optB88-vdW is close kin to rev-vdW-DF2, so their agreement shows little, and RPBE has no dispersion, so it binds large fragments too weakly. A star marks what is adsorbed. Each fragment is alone in its cell on a clean face, where a film that grows is crowded and rough. Energies are electronic, with no zero-point energy unless they say so. The slab is Mo18Si42, with its lowest 27 atoms held, in a cell of 1.07 nm² by 25 Å, with a dipole correction. Its k-mesh is 2×2 shifted for structures and 3×3 for energies, which are extrapolated from a Gaussian smearing of 0.2 eV. Each energy had a search for lower electronic states. rev-vdW-DF2's also tested for a magnet, and the other methods have spin only where it found one. Free molecules and solids were relaxed in rev-vdW-DF2 too, in cells and meshes of their own, and each method has one cutoff for them and the slab. Atoms count as bonded within 1.22 times the sum of their covalent radii plus 0.1 Å, and hollows of different stacking aren't told apart. Wavenumbers are with the slab held still, so by the reduced mass the stretch of a bond to one of its atoms is too low, by up to about half where that atom is much the lighter.", "search": "The learned potential PET-MAD relaxed 112 starts, which were made by docking it at random sites. It then tried 64 changes to the lowest. Another learned potential relaxed 144 more starts. DFT relaxed 5 of the proposed structures.", "known_errors": ["Against 9 binding energies of H, O and small molecules on Ru, Rh and Ir, derived from measurements, the mean absolute error was 0.33 eV (29% of the mean size) in rev-vdW-DF2, 0.49 (43%) in r²SCAN+rVV10, 0.33 (29%) in optB88-vdW and 0.29 (25%) in RPBE. In rev-vdW-DF2, all of them were too strong. RPBE's error is mostly that of NH₃ and two alkanes, which it binds too weakly or not at all. In rev-vdW-DF2, 7 differences between them of over 0.2 eV (0.61 on average) were 25% off, and 100% had the right sign. So rev-vdW-DF2 missed our pass mark (0.2 eV and 25%, with differences under 50% off and 85% right in sign). Trends between faces are barely tested. No measured case had a halogen, a precursor or a large ligand, or was on Mo or a compound.", "In all 26 whole reactions that were checked against tabulated enthalpies (of metal halides, carbonyls and RuO₄), all four methods put the way from the gaseous precursor to the film too far uphill, by a mean 1.6 to 1.9 eV a molecule (47% to 57% of the mean size). Their spread doesn't show this error, and how it's shared among the steps is unknown.", "A random 75 early fragments were searched again, about three times as hard and from another seed. In rev-vdW-DF2 that found a state over 0.1 eV lower (3% of a mean formation energy) in 6 of them, by at most 0.8 eV. The larger ones among them had had about 50 to 65 starts on PET-MAD, where later ones have 112."], "formation_energy_eV": {"reaction": "Mo(solid) + CH4(g) + H2O(g) → Mo(CO)* + 3 H2(g)", "rev-vdW-DF2": 2.18, "r²SCAN+rVV10": 2.35, "optB88-vdW": 2.06, "RPBE": 2.27, "range": "0.29 eV, 13% of their mean size (0.29 eV without RPBE)", "signs": "agree"}, "in_rev-vdW-DF2": {"bonded": "Mo to 1 Mo and 4 Si", "bonds_to_the_slab_Å": {"Mo1–Si(s)": [2.42, 2.49, 2.55, 2.58], "Mo1–Mo(s)": [2.66]}, "own_bonds_Å": {"Mo1–C2": 2.04, "C2–O3": 1.16}, "bader_charge_e": 0.07, "bader_charges_e": {"Mo1": 0.42, "C2": 0.74, "O3": -1.1}, "work_function_eV": {"clean": 5.07, "with_it": 5.05}, "d_band_centre_of_the_bonded_atoms_when_clean_eV": -0.28, "largest_move_of_a_slab_atom_Å": 0.17, "wavenumbers_cm-1": "41 65 125 168 214 365 405 436 1928", "poses_and_their_eV_above_it_on_the_structures_mesh": [["Mo to 1 Mo and 4 Si", 0.0], ["Mo to 1 Mo and 4 Si", 0.02], ["Mo to 2 Mo and 4 Si", 0.06], ["Mo to 1 Mo and 4 Si", 0.22]], "structure_Å": "Mo1 0.00 0.00 0.81; C2 -1.49 -0.15 2.20; O3 -2.36 -0.25 2.95; Mo(s) 0.19 1.16 -1.58; Si(s) 1.21 -1.24 -0.97; Si(s) -2.04 -0.08 -0.48; Si(s) 2.30 0.92 0.08; Si(s) -0.81 -2.30 0.06"}, "run_times": ["a search for a fragment's poses with the learned potential PET-MAD (63 atoms): 331 s on 16 vCPUs (AMD EPYC).", "relaxations with a learned potential, and not DFT (63 atoms): 28 s on one shared H100.", "rev-vdW-DF2 relaxation of a slab, 6 runs (60 to 63 atoms): 35 to 359 s each on 16 vCPUs (AMD EPYC, Intel Xeon).", "rev-vdW-DF2 single point on a slab, with a search for lower electronic states, 3 runs (60 to 63 atoms): 21 to 263 s each on 16 vCPUs (AMD EPYC, Intel Xeon).", "r²SCAN+rVV10 single point on a slab, with a search for lower electronic states, 2 runs (60 to 63 atoms): 94 to 242 s each on 16 vCPUs (Intel Xeon).", "optB88-vdW single point on a slab, with a search for lower electronic states, 2 runs (60 to 63 atoms): 34 to 38 s each on 16 vCPUs (AMD EPYC, Intel Xeon).", "RPBE single point on a slab, with a search for lower electronic states, 2 runs (60 to 63 atoms): 28 to 33 s each on 16 vCPUs (AMD EPYC, Intel Xeon).", "rev-vdW-DF2 force constants of an adsorbate by finite differences in the DFT code (63 atoms): 672 s on 16 vCPUs (Intel Xeon)."]}